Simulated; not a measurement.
{"formula": "NiPtGa4", "space_group": "P4/mmm", "property": "relaxed structure and formation energy", "method": {"name": "r²SCAN", "program": "dft", "known_error": "On alloys and other crystals with few anions or none in our tests, it missed measured formation enthalpies by 0.05 eV per atom and volumes by 1.5% on average. Its competing phases and elements may have used any of our builds. Put on one zero, their energies agreed within 0.13 meV per atom in nine of ten, but about one magnetic run in fifty ended in another state."}, "notes": ["A learned potential took the relaxation's first steps, and DFT finished it. No distortion of lower symmetry was looked for, except any that an order of spins or orbitals brings, so the crystal may be unstable against one.", "The values with spin–orbit coupling rest on a further run, with no atom moved. All the others leave it out.", "The hull is built from a list of measured and predicted phases of these elements, in the same method. Most of those were relaxed by a learned potential and then loosely by DFT, which in a few left the potential's cell as it was.", "In our tests the cohesive energies of 22 transition metals missed by 0.4 eV per atom on average, and a compound carries its elements' errors in proportion.", "The states at the Fermi level are averaged over about 0.1 eV.", "The formation energy is relative to ferromagnetic fcc Ni, fcc Pt and α-Ga.", "Our list of phases has no other structure of this formula, so none was compared."], "structure": {"cell": {"a": 4.053, "c": 5.883}, "sites": [["Ni", "1a", 0, 0, 0], ["Pt", "1d", 0.5, 0.5, 0.5], ["Ga", "4i", 0, 0.5, 0.2313]], "relaxed_in": "r²SCAN", "before_relaxation": {"source": "a calculated one from the Alexandria database", "space_group": "P4/mmm", "cell": {"a": 4.116, "c": 5.938}, "sites": [["Ni", "1a", 0, 0, 0], ["Pt", "1d", 0.5, 0.5, 0.5], ["Ga", "4i", 0, 0.5, 0.2317]]}}, "values": {"formation_energy_eV_per_atom": -0.471, "energy_above_hull_meV_per_atom": 28, "cohesive_energy_eV_per_atom": 4.09, "band_gap_eV": 0.0, "states_at_fermi_level_per_eV_per_atom": 0.37, "unenhanced_sommerfeld_coefficient_mJ_per_K2_per_mol_of_atoms": 0.87, "density_g_per_cm3": 9.15, "volume_Å3_per_atom": 16.11, "magnetic_order": "none", "formation_energy_with_spin_orbit_eV_per_atom": -0.464, "band_gap_with_spin_orbit_eV": 0.0, "states_at_fermi_level_with_spin_orbit_per_eV_per_atom": 0.37, "dimensions_of_bonding": 3, "is_polar": false, "nearest_neighbours_Å": {"Ni–Ga": 2.44, "Pt–Ga": 2.57}, "neighbours": {"Ni": "8 Ga at 2.44 Å [cube]", "Pt": "8 Ga at 2.57 Å [cube]", "Ga": "2 Ni at 2.44 Å, 2 Pt at 2.57 Å and 6 Ga (1 at 2.72, 4 at 2.87 and 1 at 3.16 Å)"}, "lowest_mixture_of_other_formulas": [{"formula": "PtGa2", "space_group": "Fm-3m", "share_of_atoms": 0.5, "formation_energy_eV_per_atom": -0.63, "structure_is_from": "the Materials Project"}, {"formula": "Ni3Ga7", "space_group": "R-3m", "share_of_atoms": 0.333, "formation_energy_eV_per_atom": -0.337, "structure_is_from": "our own calculations"}, {"formula": "Ni2Ga3", "space_group": "P-3m1", "share_of_atoms": 0.167, "formation_energy_eV_per_atom": -0.426, "structure_is_from": "the Materials Project"}], "energy_above_that_mixture_meV_per_atom": 28}, "notes_on_the_results": {"notes": ["The relaxed crystal is itself among the listed phases, one from Alexandria.", "No lower state came from starting with parallel or opposed spins."]}, "run_times": {"relaxation_and_ground_state": ["The learned potential PET-OMat, first guess at the structure, which DFT may not use (6 atoms): 7 s on 4 vCPUs (Intel Xeon).", "r²SCAN single point, 14 runs: from 5 s (6 atoms, 360 k-points, light settings) to 30 s (12 atoms, 216 k-points, spin-polarised, light settings) on 4 vCPUs, summing to 3.2 min.", "r²SCAN relaxation (6 atoms, 392 k-points, 6 steps): 12 s on 4 vCPUs (AMD EPYC).", "r²SCAN relaxation (6 atoms, 864 k-points, 6 steps): 10 s on 16 vCPUs (AMD EPYC).", "r²SCAN single point with band energies (6 atoms, 490 k-points, bands at 205 k-points): 8 s on 4 vCPUs (AMD EPYC).", "r²SCAN single point with density of states (6 atoms, 245 k-points, 1,960-point k-mesh for the density of states): 8 s on 4 vCPUs (AMD EPYC).", "r²SCAN+SOC single point with density of states (6 atoms, 245 k-points, 1,960-point k-mesh for the density of states): 16 s on 16 vCPUs (AMD EPYC).", "Together these used 22 vCPU-minutes."]}}